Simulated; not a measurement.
{"series": "Core levels after adsorption of AcOH on amorphous Al₂O₃", "what_changes": "how the surface is ended", "about": "These values are gathered from the members' own records, and the series may have further members that aren't given here. A pair of members is compared in the methods that have both. The methods disagree on it if two put it in opposite orders, each by more than any stated margin, and it's otherwise too close to tell if one is within that margin. Signs are counted likewise. A percentage is null where the mean size is within the margin. Agreement between methods doesn't show that they're right.", "quantities": [{"quantity": "O 1s binding energy from the clean face's vacuum level, in eV", "methods_and_checks": ["Plane-wave PAW DFT in VASP 6.6.1, as the difference of total energies with and without a core hole, corrected on a surface for the hole's periodic images. Each functional takes the same structure, which r²SCAN+rVV10 in our DFT code relaxed, mostly from a learned potential's proposal. Each element's binding energies are tied to one measured line, so the functionals' agreement on their size shows little, and it's their changes between members that test them. The runs have a frozen core, and on our test molecules r²SCAN's 2p shifts of Al, Si, P and S were on average 6 to 7% larger than all-electron PySCF's, by up to 0.6 eV, and some metals' were off by as large a share or more. A small shift whose initial- and final-state parts nearly cancel can be off by a larger one. A member with unlike atoms of an element gives the sort that its note names. Unless the quantity names an element, that atom can be of another element from one member to the next, as the one that binds comes first. Outside metals each face has its own zero, its vacuum level, so a change of binding energy between faces includes that of their potentials, and spectra wouldn't show it as it stands. Members can differ in their site and coverage, and their own records have the known errors."], "members": [{"member": "bare amorphous Al₂O₃", "note": "1s of O in AcOH, bonded to C, and to Al of the surface", "r²SCAN": 539.41, "HSE06": 539.41, "PBEsol": 539.36}, {"member": "amorphous Al₂O₃ with 7.2 F per nm²", "note": "1s of O in AcOH, bonded to C, and to Al of the surface; its sort is unchecked against measurements", "r²SCAN": 540.08, "HSE06": 540.1, "PBEsol": 540.05}, {"member": "amorphous Al₂O₃ with 7.2 OH per nm²", "note": "1s of O in AcOH, bonded to C, and to Al of the surface", "r²SCAN": 538.15, "HSE06": 538.16, "PBEsol": 538.13}], "agreement": {"margin": 0.1, "all methods": {"on_each_member's_sign": {"agree": 3, "disagree": 0}, "on_each_pair's_order": {"agree": 3, "disagree": 0}}, "HSE06 against r²SCAN": {"on_each_member's_sign": {"agree": 3, "disagree": 0}, "on_each_pair's_order": {"agree": 3, "disagree": 0}, "mean_difference": 0.01, "mean_absolute_difference_as_percent_of_the_mean_size": 0.0, "mean_absolute_difference_in_changes_between_members_as_percent_of_their_mean_size": 1.0}, "PBEsol against r²SCAN": {"on_each_member's_sign": {"agree": 3, "disagree": 0}, "on_each_pair's_order": {"agree": 3, "disagree": 0}, "mean_difference": -0.0333, "mean_absolute_difference_as_percent_of_the_mean_size": 0.0, "mean_absolute_difference_in_changes_between_members_as_percent_of_their_mean_size": 1.6}}}, {"quantity": "shift from free AcOH's O bonded to C, in eV", "methods_and_checks": ["Plane-wave PAW DFT in VASP 6.6.1, as the difference of total energies with and without a core hole, corrected on a surface for the hole's periodic images. Each functional takes the same structure, which r²SCAN+rVV10 in our DFT code relaxed, mostly from a learned potential's proposal. Each element's binding energies are tied to one measured line, so the functionals' agreement on their size shows little, and it's their changes between members that test them. The runs have a frozen core, and on our test molecules r²SCAN's 2p shifts of Al, Si, P and S were on average 6 to 7% larger than all-electron PySCF's, by up to 0.6 eV, and some metals' were off by as large a share or more. A small shift whose initial- and final-state parts nearly cancel can be off by a larger one. A member with unlike atoms of an element gives the sort that its note names. Unless the quantity names an element, that atom can be of another element from one member to the next, as the one that binds comes first. Outside metals each face has its own zero, its vacuum level, so a change of binding energy between faces includes that of their potentials, and spectra wouldn't show it as it stands. Members can differ in their site and coverage, and their own records have the known errors."], "members": [{"member": "bare amorphous Al₂O₃", "note": "1s of O in AcOH, bonded to C, and to Al of the surface; counted from free AcOH's O bonded to C", "r²SCAN": 1.22, "HSE06": 1.21, "PBEsol": 1.1}, {"member": "amorphous Al₂O₃ with 7.2 F per nm²", "note": "1s of O in AcOH, bonded to C, and to Al of the surface; counted from free AcOH's O bonded to C; its sort is unchecked against measurements", "r²SCAN": 1.9, "HSE06": 1.9, "PBEsol": 1.79}, {"member": "amorphous Al₂O₃ with 7.2 OH per nm²", "note": "1s of O in AcOH, bonded to C, and to Al of the surface; counted from free AcOH's O bonded to C", "r²SCAN": -0.04, "HSE06": -0.04, "PBEsol": -0.13}], "agreement": {"margin": 0.1, "all methods": {"on_each_member's_sign": {"agree": 2, "disagree": 0, "too_close_to_tell": 1}, "on_each_pair's_order": {"agree": 3, "disagree": 0}}, "HSE06 against r²SCAN": {"on_each_member's_sign": {"agree": 2, "disagree": 0, "too_close_to_tell": 1}, "on_each_pair's_order": {"agree": 3, "disagree": 0}, "mean_difference": -0.00333, "mean_absolute_difference_as_percent_of_the_mean_size": 0.3, "mean_absolute_difference_in_changes_between_members_as_percent_of_their_mean_size": 0.5}, "PBEsol against r²SCAN": {"on_each_member's_sign": {"agree": 2, "disagree": 0, "too_close_to_tell": 1}, "on_each_pair's_order": {"agree": 3, "disagree": 0}, "mean_difference": -0.107, "mean_absolute_difference_as_percent_of_the_mean_size": 10.1, "mean_absolute_difference_in_changes_between_members_as_percent_of_their_mean_size": 1.5}}}, {"quantity": "C 1s binding energy from the clean face's vacuum level, in eV", "methods_and_checks": ["Plane-wave PAW DFT in VASP 6.6.1, as the difference of total energies with and without a core hole, corrected on a surface for the hole's periodic images. Each functional takes the same structure, which r²SCAN+rVV10 in our DFT code relaxed, mostly from a learned potential's proposal. Each element's binding energies are tied to one measured line, so the functionals' agreement on their size shows little, and it's their changes between members that test them. The runs have a frozen core, and on our test molecules r²SCAN's 2p shifts of Al, Si, P and S were on average 6 to 7% larger than all-electron PySCF's, by up to 0.6 eV, and some metals' were off by as large a share or more. A small shift whose initial- and final-state parts nearly cancel can be off by a larger one. A member with unlike atoms of an element gives the sort that its note names. Unless the quantity names an element, that atom can be of another element from one member to the next, as the one that binds comes first. Outside metals each face has its own zero, its vacuum level, so a change of binding energy between faces includes that of their potentials, and spectra wouldn't show it as it stands. Members can differ in their site and coverage, and their own records have the known errors."], "members": [{"member": "bare amorphous Al₂O₃", "note": "1s of C in AcOH, bonded to 2 O and C; its own record has a doubt. Its energy was slow to settle, probably as electrons drifted into a level that the hole pulls down, so every functional's value may include some or all of that transfer. Its values, but for PBEsol's, are from a second start, which stops sooner, with less transfer of electrons, and where a transfer is real the first may be the better.", "HSE06": 296.19, "PBEsol": 295.59}, {"member": "amorphous Al₂O₃ with 7.2 F per nm²", "note": "1s of C in AcOH, bonded to 2 O and C; its own record has a doubt; its sort is unchecked against measurements. Its energy was slow to settle, probably as electrons drifted into a level that the hole pulls down, so every functional's value may include some or all of that transfer. Its values, but for PBEsol's, are from a second start, which stops sooner, with less transfer of electrons, and where a transfer is real the first may be the better.", "HSE06": 297.04, "PBEsol": 296.42}, {"member": "amorphous Al₂O₃ with 7.2 OH per nm²", "note": "1s of C in AcOH, bonded to 2 O and C; its own record has a doubt. Its energy was slow to settle, probably as electrons drifted into a level that the hole pulls down, so every functional's value may include some or all of that transfer. Its values, but for PBEsol's, are from a second start, which stops sooner, with less transfer of electrons, and where a transfer is real the first may be the better.", "HSE06": 295.46, "PBEsol": 294.91}]}, {"quantity": "shift from free AcOH's C bonded to 2 O and C, in eV", "methods_and_checks": ["Plane-wave PAW DFT in VASP 6.6.1, as the difference of total energies with and without a core hole, corrected on a surface for the hole's periodic images. Each functional takes the same structure, which r²SCAN+rVV10 in our DFT code relaxed, mostly from a learned potential's proposal. Each element's binding energies are tied to one measured line, so the functionals' agreement on their size shows little, and it's their changes between members that test them. The runs have a frozen core, and on our test molecules r²SCAN's 2p shifts of Al, Si, P and S were on average 6 to 7% larger than all-electron PySCF's, by up to 0.6 eV, and some metals' were off by as large a share or more. A small shift whose initial- and final-state parts nearly cancel can be off by a larger one. A member with unlike atoms of an element gives the sort that its note names. Unless the quantity names an element, that atom can be of another element from one member to the next, as the one that binds comes first. Outside metals each face has its own zero, its vacuum level, so a change of binding energy between faces includes that of their potentials, and spectra wouldn't show it as it stands. Members can differ in their site and coverage, and their own records have the known errors."], "members": [{"member": "bare amorphous Al₂O₃", "note": "1s of C in AcOH, bonded to 2 O and C; counted from free AcOH's C bonded to 2 O and C; its own record has a doubt. Its energy was slow to settle, probably as electrons drifted into a level that the hole pulls down, so every functional's value may include some or all of that transfer. Its values, but for PBEsol's, are from a second start, which stops sooner, with less transfer of electrons, and where a transfer is real the first may be the better.", "HSE06": 0.72, "PBEsol": 0.42}, {"member": "amorphous Al₂O₃ with 7.2 F per nm²", "note": "1s of C in AcOH, bonded to 2 O and C; counted from free AcOH's C bonded to 2 O and C; its own record has a doubt; its sort is unchecked against measurements. Its energy was slow to settle, probably as electrons drifted into a level that the hole pulls down, so every functional's value may include some or all of that transfer. Its values, but for PBEsol's, are from a second start, which stops sooner, with less transfer of electrons, and where a transfer is real the first may be the better.", "HSE06": 1.57, "PBEsol": 1.25}, {"member": "amorphous Al₂O₃ with 7.2 OH per nm²", "note": "1s of C in AcOH, bonded to 2 O and C; counted from free AcOH's C bonded to 2 O and C; its own record has a doubt. Its energy was slow to settle, probably as electrons drifted into a level that the hole pulls down, so every functional's value may include some or all of that transfer. Its values, but for PBEsol's, are from a second start, which stops sooner, with less transfer of electrons, and where a transfer is real the first may be the better.", "HSE06": -0.02, "PBEsol": -0.26}]}, {"quantity": "shift from free AcOH's O bonded to H and C, in eV", "methods_and_checks": ["Plane-wave PAW DFT in VASP 6.6.1, as the difference of total energies with and without a core hole, corrected on a surface for the hole's periodic images. Each functional takes the same structure, which r²SCAN+rVV10 in our DFT code relaxed, mostly from a learned potential's proposal. Each element's binding energies are tied to one measured line, so the functionals' agreement on their size shows little, and it's their changes between members that test them. The runs have a frozen core, and on our test molecules r²SCAN's 2p shifts of Al, Si, P and S were on average 6 to 7% larger than all-electron PySCF's, by up to 0.6 eV, and some metals' were off by as large a share or more. A small shift whose initial- and final-state parts nearly cancel can be off by a larger one. A member with unlike atoms of an element gives the sort that its note names. Unless the quantity names an element, that atom can be of another element from one member to the next, as the one that binds comes first. Outside metals each face has its own zero, its vacuum level, so a change of binding energy between faces includes that of their potentials, and spectra wouldn't show it as it stands. Members can differ in their site and coverage, and their own records have the known errors."], "members": [{"member": "bare amorphous Al₂O₃", "note": "1s of O in AcOH, bonded to H and C; counted from free AcOH's O bonded to H and C", "r²SCAN": -0.12, "HSE06": -0.1, "PBEsol": -0.21}, {"member": "amorphous Al₂O₃ with 7.2 F per nm²", "note": "1s of O in AcOH, bonded to H and C; counted from free AcOH's O bonded to H and C; its sort is unchecked against measurements", "r²SCAN": 1.02, "HSE06": 1.06, "PBEsol": 0.92}, {"member": "amorphous Al₂O₃ with 7.2 OH per nm²", "note": "1s of O in AcOH, bonded to H and C; counted from free AcOH's O bonded to H and C", "r²SCAN": -1.01, "HSE06": -0.99, "PBEsol": -1.09}], "agreement": {"margin": 0.1, "all methods": {"on_each_member's_sign": {"agree": 2, "disagree": 0, "too_close_to_tell": 1}, "on_each_pair's_order": {"agree": 3, "disagree": 0}}, "HSE06 against r²SCAN": {"on_each_member's_sign": {"agree": 2, "disagree": 0, "too_close_to_tell": 1}, "on_each_pair's_order": {"agree": 3, "disagree": 0}, "mean_difference": 0.0267, "mean_absolute_difference_as_percent_of_the_mean_size": 3.7, "mean_absolute_difference_in_changes_between_members_as_percent_of_their_mean_size": 1.0}, "PBEsol against r²SCAN": {"on_each_member's_sign": {"agree": 3, "disagree": 0}, "on_each_pair's_order": {"agree": 3, "disagree": 0}, "mean_absolute_difference_as_percent_of_the_mean_size": 12.6, "mean_absolute_difference_in_changes_between_members_as_percent_of_their_mean_size": 1.0}}}, {"quantity": "shift from free AcOH's C bonded to 3 H and C, in eV", "methods_and_checks": ["Plane-wave PAW DFT in VASP 6.6.1, as the difference of total energies with and without a core hole, corrected on a surface for the hole's periodic images. Each functional takes the same structure, which r²SCAN+rVV10 in our DFT code relaxed, mostly from a learned potential's proposal. Each element's binding energies are tied to one measured line, so the functionals' agreement on their size shows little, and it's their changes between members that test them. The runs have a frozen core, and on our test molecules r²SCAN's 2p shifts of Al, Si, P and S were on average 6 to 7% larger than all-electron PySCF's, by up to 0.6 eV, and some metals' were off by as large a share or more. A small shift whose initial- and final-state parts nearly cancel can be off by a larger one. A member with unlike atoms of an element gives the sort that its note names. Unless the quantity names an element, that atom can be of another element from one member to the next, as the one that binds comes first. Outside metals each face has its own zero, its vacuum level, so a change of binding energy between faces includes that of their potentials, and spectra wouldn't show it as it stands. Members can differ in their site and coverage, and their own records have the known errors."], "members": [{"member": "bare amorphous Al₂O₃", "note": "1s of C in AcOH, bonded to 3 H and C; counted from free AcOH's C bonded to 3 H and C", "r²SCAN": 0.38, "HSE06": 0.4, "PBEsol": 0.28}, {"member": "amorphous Al₂O₃ with 7.2 F per nm²", "note": "1s of C in AcOH, bonded to 3 H and C; counted from free AcOH's C bonded to 3 H and C; its sort is unchecked against measurements", "r²SCAN": 1.11, "HSE06": 1.15, "PBEsol": 1.03}, {"member": "amorphous Al₂O₃ with 7.2 OH per nm²", "note": "1s of C in AcOH, bonded to 3 H and C; counted from free AcOH's C bonded to 3 H and C", "r²SCAN": -0.36, "HSE06": -0.32, "PBEsol": -0.45}], "agreement": {"margin": 0.1, "all methods": {"on_each_member's_sign": {"agree": 3, "disagree": 0}, "on_each_pair's_order": {"agree": 3, "disagree": 0}}, "HSE06 against r²SCAN": {"on_each_member's_sign": {"agree": 3, "disagree": 0}, "on_each_pair's_order": {"agree": 3, "disagree": 0}, "mean_difference": 0.0333, "mean_absolute_difference_as_percent_of_the_mean_size": 5.4, "mean_absolute_difference_in_changes_between_members_as_percent_of_their_mean_size": 1.4}, "PBEsol against r²SCAN": {"on_each_member's_sign": {"agree": 3, "disagree": 0}, "on_each_pair's_order": {"agree": 3, "disagree": 0}, "mean_absolute_difference_as_percent_of_the_mean_size": 14.6, "mean_absolute_difference_in_changes_between_members_as_percent_of_their_mean_size": 1.4}}}, {"quantity": "shift from the substrate's own line, of a surface atom that the species has changed, in eV", "methods_and_checks": ["Plane-wave PAW DFT in VASP 6.6.1, as the difference of total energies with and without a core hole, corrected on a surface for the hole's periodic images. Each functional takes the same structure, which r²SCAN+rVV10 in our DFT code relaxed, mostly from a learned potential's proposal. Each element's binding energies are tied to one measured line, so the functionals' agreement on their size shows little, and it's their changes between members that test them. The runs have a frozen core, and on our test molecules r²SCAN's 2p shifts of Al, Si, P and S were on average 6 to 7% larger than all-electron PySCF's, by up to 0.6 eV, and some metals' were off by as large a share or more. A small shift whose initial- and final-state parts nearly cancel can be off by a larger one. A member with unlike atoms of an element gives the sort that its note names. Unless the quantity names an element, that atom can be of another element from one member to the next, as the one that binds comes first. Outside metals each face has its own zero, its vacuum level, so a change of binding energy between faces includes that of their potentials, and spectra wouldn't show it as it stands. Members can differ in their site and coverage, and their own records have the known errors."], "members": [{"member": "bare amorphous Al₂O₃", "note": "2p3/2 of surface Al bonded to 4 O, and to O of the species", "r²SCAN": 0.38, "HSE06": 0.38, "PBEsol": 0.37}, {"member": "amorphous Al₂O₃ with 7.2 F per nm²", "note": "2p3/2 of surface Al bonded to 4 O and F, and to O of the species; its sort is unchecked against measurements", "r²SCAN": 0.71, "HSE06": 0.69, "PBEsol": 0.64}, {"member": "amorphous Al₂O₃ with 7.2 OH per nm²", "note": "2p3/2 of surface Al bonded to 5 O, and to O of the species", "r²SCAN": 0.7, "HSE06": 0.72, "PBEsol": 0.67}], "agreement": {"margin": 0.1, "all methods": {"on_each_member's_sign": {"agree": 3, "disagree": 0}, "on_each_pair's_order": {"agree": 2, "disagree": 0, "too_close_to_tell": 1}}, "HSE06 against r²SCAN": {"on_each_member's_sign": {"agree": 3, "disagree": 0}, "on_each_pair's_order": {"agree": 2, "disagree": 0, "too_close_to_tell": 1}, "mean_difference": 0.0, "mean_absolute_difference_as_percent_of_the_mean_size": 2.2, "mean_absolute_difference_in_changes_between_members_as_percent_of_their_mean_size": 12.1}, "PBEsol against r²SCAN": {"on_each_member's_sign": {"agree": 3, "disagree": 0}, "on_each_pair's_order": {"agree": 2, "disagree": 0, "too_close_to_tell": 1}, "mean_difference": -0.0367, "mean_absolute_difference_as_percent_of_the_mean_size": 6.1, "mean_absolute_difference_in_changes_between_members_as_percent_of_their_mean_size": 18.2}}}]}